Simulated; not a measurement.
{"formula": "Hf2PdSi2", "space_group": "P4/mbm", "property": "optical response and colour of a metal", "method": {"name": "r²SCAN", "program": "dft", "known_error": "In our tests on 21 metals, its reflectance near 633 nm missed the measured one by 4 percentage points in the median, but by 19 to 28 in copper, TiN and AuAl₂, and in an earlier test by 38 in VN."}, "notes": ["The spectrum is that of independent particles, without local fields or spin–orbit coupling. The free electrons' damping isn't calculated, but taken as 0.1 eV. The transitions between bands are smeared by 0.1 eV, and their lifetimes, which would smooth peaks and dips, are left out.", "A reflectance is a flat surface's at normal incidence, and the colour is that of its mirror reflection in daylight. They and ε are means over polarisations. The film is free-standing and has that mean ε, and the sunlight is AM1.5G. The sphere is far smaller than the wavelength, and a value for a range is a mean over photon energy.", "The lowest plasmon is taken as the first energy at which ε₁ rises through zero with an ε₂ under 2, or under 5 if that zero is sharp. The strongest peak of energy loss can lie far higher. Over 8 eV ε₁ often grazes zero, so the plasmon can be many eV wide, and another zero could have counted. Its energy hasn't been tested against measurement."], "structure": {"cell": {"a": 6.405, "c": 4.003}, "sites": [["Hf", "4g", 0.1724, 0.6724, 0], ["Pd", "2b", 0, 0, 0.5], ["Si", "4h", 0.3708, 0.8708, 0.5]], "relaxed_in": "r²SCAN", "starting_structure": "a calculated one from the Alexandria database"}, "values": {"unscreened_plasma_energy_of_free_electrons_eV": 2.82, "least_unscreened_plasma_energy_over_polarisations_eV": 2.61, "polarisation_of_plasmon_and_onset": "across c", "lowest_plasmon_eV": 18.92, "interband_onset_eV": null, "reflectance_percent": {"450 nm": 46, "550 nm": 46, "633 nm": 50, "650 nm": 51}, "permittivity_at_633_nm": {"ε1": 3.4, "ε2": 19}, "interband_ε2": {"0.5 eV": 21, "0.75 eV": 35, "1 eV": 27, "1.25 eV": 29, "1.5 eV": 31, "2 eV": 18, "3 eV": 16, "5 eV": 9.7}, "colour_CIELAB": {"L*": 74, "a*": 4, "b*": 1, "C*": 4}, "sunlight_absorbed_by_an_opaque_piece_percent": 48, "daylight_through_a_10_nm_film_percent": 27, "width_of_hyperbolic_range_eV": 0.0, "absorption_of_a_small_sphere_in_water_um2_per_um3": {"400 to 700 nm": 13, "700 to 1350 nm": 4.2}, "mean_interband_ε2_from_800_to_2500_nm": 29}, "ground_state": {"method": "r²SCAN", "program": "dft", "energy_above_hull_meV_per_atom": 53, "magnetic_order": "none"}, "notes_on_the_results": {"notes": ["The free electrons' plasma energy is 2.82 eV (2.9 across c and 2.6 along c). The plasmon is given for light polarised across c, where the crystal conducts best. That polarisation's ε₁ first rises through zero at 0.43 eV, but with an ε₂ of 32 that is too damped to count as a plasmon. The lowest zero that is sharp, or has little loss, is the plasmon at 18.92 eV.", "Up to 8 eV, the mean ε₂ of the transitions between bands has local peaks of 36 at 0.7 eV and 31 at 1.4 eV. For light polarised across c, the ε₂ of the transitions between bands is already over 1 at 0.3 eV, the lowest energy that is looked at, so no onset is given. A clear window, in which it stays under 1 just above the plasmon, is looked for only where the plasmon lies under 5 eV.", "The absorption of a small sphere of it in water has no strong, clear peak between 0.5 and 5 eV, but rises to 46 μm² per μm³ by 5 eV. The sphere's plasmon needs ε₁ near −3.5 and a small ε₂.", "From 4.44 eV to 5.09 eV, ε₁ is negative for one polarisation and positive for another, and that is the widest of several such stretches. But to count as hyperbolic it has to be larger in size than ε₂ in both, and no such range is 0.05 eV wide. Within that stretch it comes nearest at 4.80 eV, where ε is −1.0 + 10i across c and 3.3 + 9.1i along c."]}, "run_times": {"this_property": ["r²SCAN single point with independent-particle optics (10 atoms, 350 k-points, 175-point k-mesh for the optics, 160 bands, k·p interpolation between the k-points): 1.8 min on 4 vCPUs (Intel Xeon)."]}}